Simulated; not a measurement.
{"formula": "CoRuIr", "space_group": "Cmcm", "property": "Mössbauer parameters", "of": {"nucleus": "99Ru"}, "method": {"name": "r²SCAN", "program": "dft", "known_error": "In our tests its isomer shifts missed 11 measured ones by 0.06 mm/s on average, of a range of 1.9."}, "notes": ["The parameters are for atoms at rest. Velocities are for the γ ray of 89.4 keV. The coupling is eQVzz, for the excited level's tabulated quadrupole moment Q of +231 mb (Stone, IAEA, INDC(NDS)-0833, 2021).", "The hyperfine field rests on the calculated magnetic order, leaves out its orbital and dipolar parts, which can be as large, and isn't given as a value. In our tests on two oxides, with parallel spins, it was 0.9 and 2.9 times the measured one.", "The isomer shift is against Ru metal, from the density at the nucleus by a straight line that is fitted to the measured shifts of 11 sites. Four of those are complex ions, which we calculated in salts of our own choice. We haven't compared this nucleus's calculated couplings with measured ones.", "Spin–orbit coupling is left out, which can move the gradients at and beside Ir. In our tests it moved some heavy elements' by next to nothing, and Bi's in Bi₂Se₃ by over half.", "The gradients are those of the magnetic state, whose order, uneven filling of the orbitals or slight distortion can give a site a gradient or an asymmetry that the structure's symmetry forbids.", "The remaining notes are on the crystal's structure and ground state.", "r²SCAN puts the magnetic metals Cr, Fe and Co too low in energy beside many of their compounds, so one that has been made can seem unstable, most of all where that element is among its competing phases.", "r²SCAN can give a metal moments that are too large, or that the real one lacks, and can choose the wrong order."], "caution": "Some of these results are doubtful; see the notes after them.", "structure": {"cell": {"a": 2.677, "b": 13.66, "c": 4.261}, "sites": [["Co", "4c", 0, 0.2232, 0.25], ["Ru", "4c", 0, 0.5587, 0.25], ["Ir", "4c", 0, 0.8846, 0.25]], "relaxed_in": "r²SCAN", "starting_structure": "a calculated one from the Alexandria database"}, "values": {"sites": {"Ru": {"isomer_shift_mm_per_s": -0.07, "quadrupole_coupling_mm_per_s": 0.09, "Vzz_1e21_V_per_m2": 1.22, "asymmetry": 0.63, "Vzz_axis": "along b", "contact_hyperfine_field_T": null}}}, "ground_state": {"method": "r²SCAN", "program": "dft", "energy_above_hull_meV_per_atom": 86, "magnetic_order": "antiferromagnetic"}, "notes_on_the_results": {"notes": ["At Ru, a coarser mesh of k-points changes the quadrupole coupling by 0.01 mm/s.", "At Ru the calculation gives a contact hyperfine field of size 3.4 T.", "By Löwdin's projections, Ru's d orbitals hold 7.26 electrons, and dxy + dx²−y² − (dxz + dyz)/2 − dz² is −0.06, with z along the axis of Vzz. These counts move charge from anions to cations, so they compare only between sites with like neighbours, and to about 0.03 electron. A positive imbalance makes Vzz more positive, but uneven p orbitals, which aren't counted, often outweigh it."]}, "run_times": {"this_property": ["r²SCAN single point with electric field gradients, 2 runs (12 atoms, spin-polarised): 69 s (1,188 k-points) and 78 s (594 k-points) on 16 vCPUs.", "r²SCAN single point (12 atoms, 560 k-points, spin-polarised): 34 s on 16 vCPUs (AMD EPYC).", "Together these used 48 vCPU-minutes."]}}